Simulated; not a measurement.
{"formula": "Zn3PAt3", "space_group": "Pm", "property": "refractive index and optical absorption", "method": {"name": "r²SCAN+rVV10 by independent particles, moved to HSE06's gap, without excitons, local fields, phonons or spin–orbit coupling", "program": "dft", "known_error": "In our tests on 54 crystals with direct gaps over 1.2 eV, it missed the refractive index measured below the gap by 3% on average, while Abbe numbers were about a quarter too high, and absorption near the edge was often only half the measured."}, "notes": ["If p, d or f levels of At form a band edge, spin–orbit coupling mixes them, which can shrink the spread between polarisations.", "The onsets share the error of HSE06's gap. We have no test against measurement on compounds of Po or At, and in our tests on 56 of Tl, Pb or Bi, HSE06 without spin–orbit coupling missed the measured gap by 0.5 eV on average, and was usually too wide.", "The remaining notes are on the crystal's structure and ground state.", "Nearly all the compounds of At from which the hull is built are copies of like elements' compounds, so a missing competing phase is likelier than usual.", "Spin–orbit coupling, left out unless a result names it, is strong in At. In our r²SCAN tests it raised four astatides' formation energies by 0.2 eV per At atom, lowered KAtF₄'s by as much, and narrowed the astatides' gaps by up to 0.9 eV.", "The gap in r²SCAN+rVV10 is typically 20 to 30% too narrow, by our tests.", "With spin–orbit coupling a gap in r²SCAN+rVV10 is usually too narrow, so it needn't be nearer the real one than the gap without."], "caution": "Some of these results are doubtful; see the notes after them.", "structure": {"cell": {"a": 7.001, "b": 4.17, "c": 7.437, "beta": 90.14}, "sites": [["Zn", "1a", 0, 0, 0], ["Zn", "1a", 0.4478, 0, 0.7413], ["Zn", "1b", 0.0283, 0.5, 0.6092], ["P", "1a", 0.1205, 0, 0.7136], ["At", "1a", 0.62, 0, 0.0656], ["At", "1b", 0.1342, 0.5, 0.221], ["At", "1b", 0.6224, 0.5, 0.547]], "relaxed_in": "r²SCAN+rVV10", "starting_structure": "a guess, made by putting other elements into another crystal's structure, with its cell estimated from like compounds, by learned potentials and a fit to DFT's volumes"}, "values": {"refractive_index_at_long_wavelengths": 2.53, "electronic_permittivity": 6.4, "refractive_index_at_589_nm": 2.78, "refractive_index_at_589_nm_by_polarisation": {"at 24° from a": 2.76, "along b": 2.77, "at 24° from c": 2.82}, "birefringence_at_long_wavelengths": 0.051, "birefringence_at_589_nm": 0.064, "abbe_number": null, "onset_of_direct_absorption_at_1_per_μm_eV": 2.24, "onset_above_band_gap_eV": 0.13, "onset_of_direct_absorption_at_10_per_μm_eV": 3.34, "direct_absorption_at_589_nm_per_μm": 0, "efficiency_of_an_ideal_solar_cell_0.5_μm_thick_by_direct_absorption_percent": 16.9}, "ground_state": {"method": "r²SCAN+rVV10", "program": "dft", "energy_above_hull_meV_per_atom": 4, "magnetic_order": "none"}, "notes_on_the_results": {"notes": ["Every transition is moved up by 0.44 eV, which makes the least direct gap 2.11 eV, as in HSE06. That is also its band gap.", "The transition across r²SCAN+rVV10's least direct gap, at Γ, is allowed: its Kane energy 2|p|²/m is 2.42 eV, as a mean over polarisations. Another strong transition lies only 0.09 eV higher, and isn't counted.", "Some polarisation reaches 1 per μm at 2.16 eV, and at 2.38 eV all of them do, a spread of 0.22 eV. The first polarisation lies along b and the last at 13° from a, 90° apart.", "Up to 9 eV, the mean ε₂, smoothed by 0.1 eV, has peaks of 11 at 4.8 eV and 8.1 at 6.7 eV.", "The mean index rises by 0.1903 from 656 to 486 nm, for an Abbe number of 9.4, which doesn't count, since the crystal absorbs at or near those wavelengths.", "Sunlight (AM1.5G) offers 12.3 mA/cm² above the band gap of 2.11 eV, of which a film 500 nm thick on a mirror, with no reflection at its front, absorbs 10.1. With only the radiative loss of a perfect absorber with that gap, a film's efficiency would be 16.9%.", "Spin–orbit coupling, which is left out, narrows the least direct gap by 0.81 eV, and may move the onsets by as much. The absorption at 589 nm could then be much stronger. A solar cell's efficiency could be far from this one."]}, "run_times": {"this_property": ["HSE06 single point with band energies (7 atoms, 48 k-points, bands at 2 k-points): 37 s on 16 vCPUs (Intel Xeon).", "r²SCAN+rVV10 single point with independent-particle optics, 2 runs (7 atoms, 80 k-points): 79 s (1 k-point for the optics, 14 empty bands) and 14 min (39 empty bands, k·p interpolation between the k-points) on 4 vCPUs (Intel Xeon).", "Together these used 71 vCPU-minutes."]}}